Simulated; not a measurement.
{"formula": "La4Bi3Se", "space_group": "P2/c", "property": "Bader charges", "method": {"name": "r²SCAN+rVV10, with Bader's analysis of the density", "program": "our DFT code", "known_error": "In our tests on over 100 crystals, our DFT code's and VASP's mean charges of an element differed by 0.01 e in the median, and by about 0.3 e at most, in perchlorates, where our DFT code's match a calculation with all the electrons."}, "notes": ["A Bader charge is not an oxidation state: in a salt it's usually smaller, and in an alloy it also counts how the atoms share the space.", "Our own script averages the atoms' charges, and gives any maximum of the density on a bond between two like atoms of a non-metal or metalloid to those atoms.", "Electrons between the atoms, as in an electride, count as an atom's unless the density has a maximum there.", "The values leave out spin–orbit coupling."], "structure": {"cell": {"a": 7.949, "b": 9.196, "c": 7.961, "beta": 109.43}, "sites": [["La", "4g", 0.2532, 0.1298, 0.005], ["La", "4g", 0.2581, 0.3795, 0.4989], ["Bi", "2e", 0, 0.1261, 0.25], ["Bi", "2e", 0, 0.6238, 0.25], ["Bi", "2f", 0.5, 0.8737, 0.25], ["Se", "2f", 0.5, 0.3771, 0.25]], "relaxed_in": "r²SCAN+rVV10", "starting_structure": "a calculated one from the Alexandria database"}, "values": {"mean_charges_e": {"La": 1.56, "Bi": -1.59, "Se": -1.45}, "mean_basin_volumes_Å3": {"La": 24.9, "Bi": 45.9, "Se": 37.0}}, "ground_state": {"method": "r²SCAN+rVV10", "program": "our DFT code", "energy_above_hull_meV_per_atom": 15, "magnetic_order": "none"}, "run_times": {"this_property": ["Our DFT code, r²SCAN+rVV10 single point with Bader charges (16 atoms, 180 k-points): 27 s on 16 vCPUs (AMD EPYC)."]}}